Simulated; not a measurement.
{"formula": "Ag6BiCl12", "space_group": "R-3", "property": "orbital make-up of the electronic states", "method": {"name": "r²SCAN+rVV10, with Löwdin's projections of the states", "program": "our DFT code", "known_error": "In our tests on 61 crystals, our DFT code and VASP agreed within 0.05 eV on a centre and 1 point on a share nine times in ten, but another choice of orbitals often changes a share by 10 to 60% of itself, and typically moves a centre by 0.1 eV, or by 0.3 for an early metal's d and 0.7 for a metal's p."}, "notes": ["Our DFT code projects the states on free atoms' orbitals, made orthogonal by Löwdin's method, and our own script averages over energy, so counts and shares are approximate.", "A shell's centre is the mean energy of the middle 80% of its filled states, over all its element's atoms, and its marks are the means around their 10% and 90% points. Its count includes its share of the bonds, so a formally empty shell has one too.", "Energies are from the Fermi level, and states are counted down to −12 eV, or −17 for Bi 6s, Bi 6p and Cl 3p. A shell may have gaps between its marks, so its centre is a mean and needn't be a level. Weight in a distant band can pull a mark far out, and the centre too.", "Densities of states are of both spins, and are converged to about 5%, except beside narrow peaks and in dips. Those at the Fermi level are averaged over about 0.1 eV, so beside a steep edge they take in its tail.", "The rest of the states lies in shells that aren't named, such as most elements' outer s, or in no orbital, as between the atoms. Most metals' empty p shells aren't projected on, so their neighbours' counts and shares take in part of that weight.", "These states are calculated without spin–orbit coupling, which would split Bi 6p.", "The remaining notes are on the crystal's structure and ground state.", "Without a U, r²SCAN+rVV10 can turn an insulating oxide or halide with moments into a metal.", "r²SCAN+rVV10 can give a metal moments that are too large, or that the real one lacks, and can choose the wrong order."], "caution": "The crystal's structure or ground state is in some doubt; see the notes after the results.", "structure": {"cell": {"a": 13.377, "c": 9.864}, "sites": [["Ag", "18f", -0.0035, 0.4181, 0.3153], ["Bi", "3a", 0, 0, 0], ["Cl", "18f", 0.0593, 0.7644, 0.5423], ["Cl", "18f", 0.0672, 0.1873, 0.845]], "relaxed_in": "r²SCAN+rVV10", "starting_structure": "a calculated one from the Alexandria database"}, "values": {"filled_shells": {"Ag 4d": {"electrons_per_atom": 9.7, "centre_eV": -2.68, "lower_mark_eV": -4.3, "upper_mark_eV": -1.0}, "Bi 6s": {"electrons_per_atom": 2.0, "centre_eV": -9.62, "lower_mark_eV": -14.1, "upper_mark_eV": -1.8}, "Bi 6p": {"electrons_per_atom": 1.9, "centre_eV": null, "lower_mark_eV": null, "upper_mark_eV": -1.7}, "Cl 3p": {"electrons_per_atom": 5.5, "centre_eV": -2.7, "lower_mark_eV": -4.7, "upper_mark_eV": -0.8}}, "states_at_the_fermi_level_per_eV_per_atom": 0.6, "mean_states_per_eV_per_atom_in_ranges_from_the_fermi_level": {"−1.5 to 0 eV": 1.05, "−0.3 to 0 eV": 0.6, "0 to 0.3 eV": 0.49, "0 to 1.5 eV": 0.11}, "shares_at_the_fermi_level_percent": {"Cl 3p": 57, "Ag 4d": 40, "the rest": 2}, "states_at_the_fermi_level_per_eV_per_atom_of_its_element": {"Ag 4d": 0.76, "Bi 6s": 0.025, "Bi 6p": 0.04, "Cl 3p": 0.55}}, "ground_state": {"method": "r²SCAN+rVV10", "program": "our DFT code", "energy_above_hull_meV_per_atom": 64, "magnetic_order": "ferromagnetic", "kind_of_order_is_decided_in_this_method": false}, "notes_on_the_results": {"notes": ["Part of Bi 6p lies far down, among the s bands, which pull its lower mark down to −15.1 eV, and can pull its centre too, which comes out at −5.83 eV, so neither is given as a value.", "Within 1.5 eV of the Fermi level the density of states, per eV and atom and averaged over about 0.1 eV, is highest (1.92) at −1.40 eV. It stays above half of that from −1.63 to −1.07 eV, which reaches beyond those 1.5 eV. Within 1.5 eV of the Fermi level it is lowest (0.000) at the upper end of that range.", "The remaining notes are on the crystal's structure and ground state.", "The magnetic order is undecided, since the lowest states are too close to rank with confidence."]}, "run_times": {"this_property": ["Our DFT code, r²SCAN+rVV10 single point with density of states, 2 runs (19 atoms, 9×9×9 k-mesh for the density of states, spin-polarised): 2.2 min (5×5×5 k-mesh) and 5.6 min (7×7×7 k-mesh) on 16 vCPUs (Intel Xeon)."]}}